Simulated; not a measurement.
{"formula": "Cu2F5", "space_group": "C2/c", "property": "magnetic ordering temperature, exchange couplings and magnons", "method": {"name": "r²SCAN fit to collinear orders' energies, with a classical Monte Carlo", "program": "The DFT code and UppASD 6.0.2", "known_error": "Our tests had too few crystals with such spins to give its error."}, "notes": ["The couplings are from the energies of collinear orders, with the relaxed crystal held. 37 runs were made, in cells of up to 28 atoms. The k-meshes have 60 to 120 points.", "The Curie–Weiss temperature is much rougher than an ordering temperature, and can have the wrong sign where couplings compete.", "With the same couplings, quantum spins S would have mean-field and Curie–Weiss temperatures (S + 1)/S times as large as these classical ones.", "The remaining notes are on the crystal's structure and ground state.", "r²SCAN can choose the wrong magnetic order, or give one to a crystal that really has none."], "caution": "Some of these results are doubtful; see the notes after them.", "values": {"neel_temperature_K": null}, "structure": {"cell": {"a": 12.919, "b": 4.704, "c": 5.239, "beta": 103.03}, "sites": [["Cu", "8f", 0.1415, 0.247, 0.2843], ["F", "4e", 0, 0.1116, 0.25], ["F", "8f", 0.1089, 0.4272, 0.9606], ["F", "8f", 0.1974, 0.0714, 0.6209]], "relaxed_in": "r²SCAN", "starting_structure": "a calculated one from the Open Quantum Materials Database"}, "ground_state": {"method": "r²SCAN", "program": "dft", "energy_above_hull_meV_per_atom": 6, "magnetic_order": "antiferromagnetic"}, "notes_on_the_results": {"notes": ["This fit gave KCuF₃ five times its measured temperature, so with spins on Cu none of the figures below is given as a value.", "They are fitted to E = −Σ J e·e over pairs of unit vectors, so a positive J favours parallel spins. There are 22 couplings, out to 7.5 Å, which take in those of longer bonds. Of the couplings, 18 are too small to tell from none, and taken as none. The fit has no separate term for 6 bonds within that reach. The fit misses the energies by 6.6 meV per spin, where those energies span 150 meV per spin. With only 7 of the couplings it misses by 9.1, so the others may be standing in for something else, and the results are rough. The spins are Cu 1.5 μB, by the orders' net moments.", "The chief couplings in meV, each with the first atom's number of such neighbours and how their spins lie: Cu–Cu −25.4 (2 at 3.54 Å, opposed), +73.4 (1 at 3.59 Å, parallel), +5.0 (2 at 3.74 Å, parallel), −13.8 (1 at 4.80 Å, opposed).", "All of one atom's couplings add up to: Cu +148 meV. In such a sum each counts as positive where it favours this order. In the model, parallel spins lie 65 meV per spin above this order, with the structure held.", "In the model this order is stable against every small turn, so no spiral, canting or other order lies lower.", "In a classical Monte Carlo (UppASD) it orders at 228 K, against 573 K in mean field. The Curie–Weiss temperature is +73 K.", "Magnons, by UppASD's linear spin-wave theory without anisotropy: their band is 308 meV wide, and long waves travel at 35 km/s in the fastest direction and 12 in the slowest.", "The remaining notes are on the crystal's structure and ground state.", "Without a U, the gap in r²SCAN of a compound with moments on an open d shell can be several times too narrow."]}, "run_times": {"this_property": ["r²SCAN single point, 3 runs (14 atoms, 120 k-points, spin-polarised): 32 to 56 s each on 4 vCPUs (AMD EPYC), summing to 2.0 min.", "r²SCAN single point, 34 runs (spin-polarised): from 10 s (28 atoms, 60 k-points) to 51 s (28 atoms, 64 k-points) on 16 vCPUs (AMD EPYC), summing to 12 min.", "UppASD, classical Heisenberg Monte Carlo temperature scan with the model's ground state and spin waves (4 spins and 12 couplings per cell, supercells of some thousands of spins): 24 s on 16 vCPUs (AMD EPYC).", "Together these used 3.3 vCPU-hours."]}}